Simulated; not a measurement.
{"formula": "LaGa2Al3", "space_group": "C2/m", "property": "relaxed structure and formation energy", "method": {"name": "r²SCAN", "program": "dft", "known_error": "On alloys and other crystals with few anions or none in our tests, it missed measured formation enthalpies by 0.05 eV per atom and volumes by 1.5% on average. Its competing phases and elements may have used any of our builds. Put on one zero, their energies agreed within 0.13 meV per atom in nine of ten, but about one magnetic run in fifty ended in another state."}, "notes": ["A learned potential took the relaxation's first steps, and DFT finished it. No distortion of lower symmetry was looked for, except any that an order of spins or orbitals brings, so the crystal may be unstable against one.", "The hull is built from a list of measured and predicted phases of these elements, in the same method. Most of those were relaxed by a learned potential and then loosely by DFT, which in a few left the potential's cell as it was.", "The states at the Fermi level are averaged over about 0.1 eV.", "A label such as Ga1 counts that element's sites, in the structure's order.", "The formation energy is relative to double hcp La, α-Ga and fcc Al.", "Our list of phases has no other structure of this formula, so none was compared."], "values": {"formation_energy_eV_per_atom": -0.381, "energy_above_hull_meV_per_atom": 78, "cohesive_energy_eV_per_atom": 3.78, "band_gap_eV": 0.0, "states_at_fermi_level_per_eV_per_atom": 0.37, "unenhanced_sommerfeld_coefficient_mJ_per_K2_per_mol_of_atoms": 0.86, "density_g_per_cm3": 4.96, "volume_Å3_per_atom": 20.06, "magnetic_order": "none", "dimensions_of_bonding": 3, "is_polar": false, "nearest_neighbours_Å": {"Ga–Ga": 2.43, "Ga–Al": 2.57, "La–Ga": 3.14}, "neighbours": {"La": "7 Ga at 3.14 to 3.36 Å and 8 Al at 3.33 to 3.69 Å", "Ga1": "6 Al at 2.57 to 2.89 Å and 3 La (2 at 3.14 and 1 at 3.32 Å)", "Ga2": "1 Ga at 2.43 Å, 4 Al (1 at 2.57, 2 at 2.62 and 1 at 2.63 Å) and 4 La (2 at 3.27 and 2 at 3.36 Å)", "Al1": "3 Ga (1 at 2.57 and 2 at 2.62 Å), 7 Al (2 at 2.84, 1 at 2.93 and 4 at 3.05 Å) and 2 La at 3.33 and 3.69 Å [1 more Ga at 3.43 Å]", "Al2": "4 Ga (1 at 2.57, 1 at 2.74 and 2 at 2.89 Å), 5 Al (2 at 2.72, 1 at 2.93 and 2 at 3.05 Å) and 3 La (1 at 3.41 and 2 at 3.60 Å)", "Al3": "3 Ga (1 at 2.63 and 2 at 2.65 Å), 6 Al at 2.80 to 3.05 Å and 3 La (2 at 3.54 and 1 at 3.64 Å)"}, "lowest_mixture_of_other_formulas": [{"formula": "LaGa2Al2", "space_group": "I4/mmm", "share_of_atoms": 0.833, "formation_energy_eV_per_atom": -0.551, "structure_is_from": "the Materials Project"}, {"formula": "Al", "share_of_atoms": 0.167}], "energy_above_that_mixture_meV_per_atom": 78}, "structure": {"cell": {"a": 16, "b": 4.281, "c": 8.068, "beta": 119.4}, "sites": [["La", "4i", 0.152, 0, 0.0666], ["Ga", "4i", 0.1903, 0, 0.6973], ["Ga", "4i", 0.4789, 0, 0.8336], ["Al", "4i", 0.0383, 0, 0.3684], ["Al", "4i", 0.3095, 0, 0.5433], ["Al", "4i", 0.4133, 0, 0.3282]], "relaxed_in": "r²SCAN", "before_relaxation": {"source": "a calculated one from the Alexandria database", "space_group": "C2/m", "cell": {"a": 16.062, "b": 4.314, "c": 8.222, "beta": 120.41}, "sites": [["La", "4i", 0.1522, 0, 0.0671], ["Ga", "4i", 0.1888, 0, 0.7034], ["Ga", "4i", 0.4777, 0, 0.8348], ["Al", "4i", 0.0394, 0, 0.3643], ["Al", "4i", 0.3066, 0, 0.5426], ["Al", "4i", 0.4134, 0, 0.3236]]}}, "notes_on_the_results": {"notes": ["No moments survive from a start with parallel spins."]}, "run_times": {"relaxation_and_ground_state": ["The learned potential PET-MAD, first guess at the structure, which DFT may not use (12 atoms): 15 s on 4 vCPUs (AMD EPYC).", "r²SCAN single point, 2 runs (12 atoms): 12 s (135 k-points, light settings) and 14 s (48 k-points, spin-polarised) on 4 vCPUs (AMD EPYC).", "r²SCAN single point, 2 runs (12 atoms): 9 s (135 k-points, spin-polarised, light settings) and 12 s (384 k-points) on 16 vCPUs (AMD EPYC).", "r²SCAN relaxation, 2 runs (12 atoms): 16 s (384 k-points, 4 steps) and 17 s (200 k-points, 7 steps) on 16 vCPUs (AMD EPYC).", "r²SCAN single point with band energies (12 atoms, 200 k-points, bands at 277 k-points): 14 s on 16 vCPUs (AMD EPYC).", "Together these used 21 vCPU-minutes."]}}